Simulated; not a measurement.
{"material": "amorphous SiO₂/largely crystalline HfO₂ with an oxide layer of 50% Lu and 50% Yb", "family": "dipole layers between amorphous silica and largely crystalline hafnia", "design": {"dopant": "Lu", "codopant": "Yb", "share": 50}, "added_cations_1e14_per_cm2": {"Lu": 3.63, "Yb": 3.63}, "method": "Learned potentials made this structure. NEP89 quenched the two films, and PET-MAD relaxed them, and then, with every mass set to 25 u, melted the middle of the stack at 5000 K, held it at 3200 K for 4.5 ps, cooled it to 1400 K in 9 ps and then to 100 K, and relaxed it. r²SCAN in VASP at 420 eV (PAW, Γ point, dipole correction) then relaxed it for up to 12 steps, towards 0.12 eV/Å. Atoms tagged 0 stayed where the potentials put them, and those tagged 2 moved as one body. A threshold shift is the vacuum step of a blank, which is the same stack with a layer of HfO₂, less this stack's. The learned potential is poor for open 4f shells, so it melted Lu in place of Yb, and only the DFT relaxation tells the two apart. There Yb is trivalent, with its 4f electrons held in the core, so their levels are left out of the gap. Our DFT code has no PAW file of Eu, Gd or Yb with 4f in the core, so VASP calculated these cells. The undoped ones are our DFT code's.", "check_against_measurements": "This method missed its check: for six elements, differences between mean shifts were 0.32 V off, where 0.25 was allowed and predicting no change gives 0.44. That supports a large change's direction, and not its size. The other quantities are unchecked. No measured shift was compared for Lu. No measured shift was compared for Yb.", "limits": "There is no silicon channel, gate metal or fixed charge, and the layer was put at the interface by hand. The potentials have no explicit long-range electrostatics. PET-MAD's energies favour large dipoles more than r²SCAN's do, so it probably exaggerates differences between layers. The slab's free faces can set its gap. The melt's height is fixed by an assumed volume for each oxide, which the added thickness mostly repeats.", "note": "This is one small glass. Its step scatters from glass to glass by 0.6 to 1.2 V, depending on the layer, so only the mean of many is a prediction. A state's shares are of its weight inside VASP's PAW spheres, and another division would give other shares.", "zero_of_the_shifts": "The blank only adds HfO₂ to HfO₂, which should shift nothing, yet its vacuum step lies 0.26 ± 0.05 V from that of the stack with no layer, for an unknown cause. So the zero of these shifts is unsure by about that much, and those from the blank were mostly more negative than the measured ones.", "threshold_shift_of_all_cells_V": {"mean": -0.288, "standard_error": 0.083, "cells": 128, "mean_from_the_stack_with_no_layer": -0.023}, "r2SCAN": {"vacuum_step_hafnia_less_silica_eV": -1.368, "slab_gap_eV": 4.454, "highest_filled_state_shares": {"O": 0.95, "Si": 0.0, "Hf": 0.05, "Yb": 0.0, "Lu": 0.0}, "lowest_empty_state_shares": {"O": 0.15, "Si": 0.0, "Hf": 0.8, "Yb": 0.03, "Lu": 0.02}, "threshold_shift_V": -0.292, "largest_force_left_eV_per_angstrom": 0.069, "dopants": {"Lu": {"effective_coordination_number": 5.31, "oxygen_bond_angstrom": 2.178, "share_of_its_oxygens_on_Si": 0.3, "share_of_its_oxygens_on_Hf": 0.75}, "Yb": {"effective_coordination_number": 5.3, "oxygen_bond_angstrom": 2.25, "share_of_its_oxygens_on_Si": 0.72, "share_of_its_oxygens_on_Hf": 0.28}}, "Si_O_Si_bridges": 40, "oxygens_on_one_Si": 16, "O_O_bonds": 0}, "structure_from_the_learned_potentials": {"cell_angstrom": [10.5, 10.5, 29.0], "elements": "O O O O O O Si O O O O Si O Si O O O O O O Si Si O O O Si O O Si Si O O Si O O O Si Si O O O Si O Si O Si O O O O O Si Si Si O O Si Si O Si O Si O Si O O O Si O O O Si O Hf Hf O O Hf O Hf Hf O O Hf O O Hf O O O O O Hf Hf Hf O O O O O O Hf O Hf O O O Hf O Hf O Hf Hf Hf O O Hf O O O O O O Hf O O O O O O O O Hf O O O Hf Hf O O Hf Hf O O O O O Yb Lu O O Yb O Yb O Lu Lu O Yb Lu O O O O", "tags": "01110010100100101010101110010100001011001011010001100111001001001101110112221122112222222111111122212222122211122111112121111222112112212122211111111111111111111111", "positions_angstrom": [[5.513, 0.102, 5.563], [1.046, 3.34, 13.87], [8.281, 4.228, 11.164], [6.029, 7.153, 10.463], [1.048, 9.253, 6.327], [4.401, 6.578, 8.452], [4.36, 3.564, 9.699], [0.268, 1.223, 5.522], [6.97, 1.319, 12.149], [9.171, 1.807, 7.508], [7.974, 6.078, 5.394], [4.511, 4.889, 12.428], [6.774, 4.021, 6.372], [9.333, 6.546, 8.136], [8.057, 6.928, 11.947], [2.059, 8.61, 8.64], [10.004, 0.629, 9.977], [5.366, 3.629, 8.454], [9.373, 6.381, 9.758], [2.837, 3.448, 9.014], [4.993, 7.761, 9.404], [8.251, 4.642, 6.173], [0.302, 1.267, 15.383], [5.987, 5.622, 12.594], [4.628, 3.457, 13.177], [6.03, 10.327, 8.577], [4.247, 4.987, 6.409], [6.216, 0.134, 10.122], [10.263, 1.562, 8.661], [2.253, 8.357, 10.249], [8.074, 7.434, 7.581], [4.642, 2.486, 6.155], [9.298, 1.867, 5.888], [9.106, 3.44, 5.451], [2.06, 1.483, 10.524], [2.879, 0.58, 6.062], [5.597, 1.043, 11.322], [8.881, 5.724, 11.198], [4.71, 0.629, 8.037], [7.489, 8.835, 5.467], [0.453, 1.235, 12.379], [4.408, 0.924, 6.447], [10.021, 5.4, 12.343], [0.794, 0.491, 11.007], [7.22, 0.104, 7.524], [9.786, 10.458, 15.099], [5.75, 8.758, 8.34], [9.016, 5.047, 7.562], [2.831, 7.26, 6.506], [4.269, 4.767, 10.815], [1.451, 9.537, 11.061], [1.318, 0.357, 6.443], [1.547, 7.996, 7.233], [1.684, 3.031, 10.052], [0.488, 9.377, 14.872], [3.041, 0.664, 14.504], [7.268, 7.373, 6.148], [4.265, 6.544, 6.83], [5.882, 8.281, 12.96], [5.257, 3.793, 6.841], [1.049, 0.831, 7.98], [6.468, 7.155, 12.022], [5.643, 7.14, 6.187], [7.098, 10.354, 5.912], [4.822, 2.304, 10.613], [3.882, 8.519, 10.317], [0.276, 7.023, 7.516], [7.484, 1.192, 13.702], [9.053, 10.165, 16.472], [0.233, 2.994, 9.325], [8.124, 0.929, 5.25], [0.733, 2.856, 15.38], [0.886, 10.248, 17.871], [0.467, 1.954, 23.319], [0.467, 7.209, 23.317], [5.72, 3.107, 23.741], [8.929, 1.708, 19.138], [4.225, 0.983, 19.582], [9.221, 8.358, 23.742], [9.218, 9.794, 22.214], [0.359, 0.866, 19.576], [5.6, 9.83, 20.072], [2.212, 8.356, 23.744], [7.467, 7.21, 23.322], [7.467, 0.705, 21.733], [3.966, 0.704, 21.731], [2.217, 4.543, 22.221], [5.718, 8.358, 23.75], [9.218, 5.916, 23.691], [5.929, 8.333, 16.074], [5.77, 4.97, 20.11], [2.092, 4.845, 19.984], [9.434, 8.861, 17.975], [10.091, 5.83, 16.001], [7.431, 0.513, 19.642], [0.344, 5.175, 17.863], [7.471, 3.431, 21.926], [3.967, 5.956, 21.736], [0.47, 5.947, 21.738], [3.853, 10.288, 17.912], [0.469, 3.422, 21.928], [3.967, 7.207, 23.322], [5.714, 0.667, 23.688], [2.216, 9.792, 22.212], [0.69, 2.618, 18.794], [0.467, 8.671, 21.919], [2.22, 5.914, 23.692], [5.719, 4.547, 22.216], [9.103, 7.272, 19.454], [5.537, 8.936, 17.931], [9.242, 4.725, 20.067], [5.717, 9.795, 22.218], [9.221, 4.545, 22.22], [2.301, 8.809, 18.741], [8.233, 5.575, 15.029], [0.731, 7.743, 18.007], [2.204, 3.8, 18.101], [6.009, 1.738, 19.158], [2.215, 3.104, 23.749], [2.06, 2.943, 16.271], [3.968, 3.43, 21.931], [7.793, 5.031, 17.74], [2.099, 7.441, 20.13], [0.441, 6.302, 19.615], [3.517, 5.813, 13.315], [9.216, 0.664, 23.686], [3.968, 8.678, 21.933], [0.467, 0.698, 21.734], [7.448, 9.552, 18.284], [9.43, 9.905, 19.983], [7.466, 5.957, 21.738], [4.464, 0.456, 12.312], [2.031, 10.173, 15.81], [9.218, 3.106, 23.746], [5.715, 5.916, 23.69], [2.221, 10.341, 20.099], [7.468, 1.961, 23.315], [6.984, 6.545, 16.437], [7.466, 8.678, 21.931], [2.216, 0.662, 23.684], [3.966, 1.957, 23.317], [7.517, 5.888, 19.588], [3.937, 7.77, 18.306], [6.369, 7.086, 18.395], [1.793, 7.005, 10.941], [8.927, 7.4, 16.644], [8.764, 0.182, 13.872], [2.852, 2.004, 12.854], [1.512, 5.803, 12.587], [3.186, 8.605, 15.524], [3.287, 5.371, 17.469], [9.78, 3.181, 12.41], [8.145, 2.702, 13.888], [4.922, 9.714, 14.182], [1.215, 6.147, 14.942], [3.943, 6.014, 19.531], [3.413, 6.38, 15.584], [6.277, 0.75, 14.641], [6.744, 4.338, 14.181], [9.306, 3.545, 18.217], [1.646, 3.824, 11.455], [3.433, 2.621, 19.001], [9.99, 3.709, 16.013], [5.534, 5.493, 15.532]]}, "structure_after_r2SCAN": {"cell_angstrom": [10.5, 10.5, 29.0], "elements": "O O O O O O Si O O O O Si O Si O O O O O O Si Si O O O Si O O Si Si O O Si O O O Si Si O O O Si O Si O Si O O O O O Si Si Si O O Si Si O Si O Si O Si O O O Si O O O Si O Hf Hf O O Hf O Hf Hf O O Hf O O Hf O O O O O Hf Hf Hf O O O O O O Hf O Hf O O O Hf O Hf O Hf Hf Hf O O Hf O O O O O O Hf O O O O O O O O Hf O O O Hf Hf O O Hf Hf O O O O O Yb Lu O O Yb O Yb O Lu Lu O Yb Lu O O O O", "tags": "01110010100100101010101110010100001011001011010001100111001001001101110112221122112222222111111122212222122211122111112121111222112112212122211111111111111111111111", "positions_angstrom": [[5.513, 0.102, 5.563], [1.037, 3.539, 13.724], [8.279, 4.294, 11.1], [6.042, 7.188, 10.459], [1.048, 9.253, 6.327], [4.401, 6.578, 8.452], [4.348, 3.607, 9.683], [0.268, 1.223, 5.522], [6.964, 1.514, 12.066], [9.171, 1.807, 7.508], [7.974, 6.078, 5.394], [4.555, 4.987, 12.371], [6.774, 4.021, 6.372], [9.333, 6.546, 8.136], [8.1, 7.013, 11.918], [2.059, 8.61, 8.64], [10.0, 0.624, 9.974], [5.366, 3.629, 8.454], [9.388, 6.429, 9.744], [2.837, 3.448, 9.014], [4.988, 7.765, 9.402], [8.251, 4.642, 6.173], [0.324, 1.451, 15.18], [6.04, 5.686, 12.571], [4.634, 3.568, 13.149], [6.03, 10.327, 8.577], [4.247, 4.987, 6.409], [6.239, 0.177, 10.11], [10.263, 1.562, 8.661], [2.246, 8.348, 10.247], [8.074, 7.434, 7.581], [4.642, 2.486, 6.155], [9.298, 1.867, 5.888], [9.106, 3.44, 5.451], [2.065, 1.462, 10.466], [2.879, 0.58, 6.062], [5.609, 1.109, 11.274], [8.89, 5.785, 11.17], [4.71, 0.629, 8.037], [7.489, 8.835, 5.467], [0.5, 1.306, 12.342], [4.408, 0.924, 6.447], [10.044, 5.43, 12.281], [0.801, 0.489, 10.999], [7.22, 0.104, 7.524], [9.86, 10.623, 14.814], [5.75, 8.758, 8.34], [9.016, 5.047, 7.562], [2.831, 7.26, 6.506], [4.304, 4.835, 10.768], [1.442, 9.53, 11.055], [1.318, 0.357, 6.443], [1.547, 7.996, 7.233], [1.688, 3.014, 10.024], [0.585, 9.582, 14.553], [3.145, 0.858, 14.429], [7.268, 7.373, 6.148], [4.265, 6.544, 6.83], [5.926, 8.353, 12.947], [5.257, 3.793, 6.841], [1.049, 0.831, 7.98], [6.511, 7.223, 12.006], [5.643, 7.14, 6.187], [7.098, 10.354, 5.912], [4.752, 2.345, 10.624], [3.876, 8.521, 10.315], [0.276, 7.023, 7.516], [7.507, 1.354, 13.599], [9.157, 10.278, 16.19], [0.217, 2.995, 9.339], [8.124, 0.929, 5.25], [0.738, 3.039, 15.224], [1.041, 10.549, 17.608], [0.592, 2.299, 23.048], [0.593, 7.554, 23.046], [5.845, 3.452, 23.469], [9.058, 1.913, 18.712], [4.349, 1.279, 19.313], [9.347, 8.703, 23.47], [9.344, 10.138, 21.942], [0.487, 1.133, 19.305], [5.736, 10.15, 19.828], [2.338, 8.701, 23.472], [7.592, 7.555, 23.051], [7.592, 1.049, 21.461], [4.092, 1.049, 21.459], [2.343, 4.888, 21.949], [5.843, 8.703, 23.478], [9.343, 6.261, 23.419], [6.029, 8.619, 15.885], [5.892, 5.285, 19.859], [2.202, 5.143, 19.742], [9.526, 9.095, 17.75], [10.114, 6.008, 15.771], [7.56, 0.816, 19.372], [0.43, 5.457, 17.624], [7.596, 3.776, 21.654], [4.093, 6.3, 21.464], [0.596, 6.292, 21.466], [4.0, 10.545, 17.698], [0.594, 3.766, 21.657], [4.092, 7.551, 23.05], [5.84, 1.011, 23.416], [2.342, 10.136, 21.941], [0.778, 2.948, 18.699], [0.593, 9.016, 21.648], [2.346, 6.259, 23.42], [5.844, 4.892, 21.945], [9.228, 7.555, 19.214], [5.674, 9.225, 17.748], [9.351, 5.032, 19.828], [5.842, 10.14, 21.946], [9.347, 4.89, 21.948], [2.456, 9.075, 18.508], [8.237, 5.762, 14.846], [0.855, 8.058, 17.8], [2.271, 4.069, 17.902], [6.127, 2.001, 18.847], [2.341, 3.448, 23.477], [2.054, 3.144, 16.128], [4.093, 3.774, 21.66], [7.902, 5.3, 17.515], [2.222, 7.724, 19.885], [0.568, 6.605, 19.361], [3.558, 5.946, 13.212], [9.342, 1.009, 23.414], [4.094, 9.023, 21.661], [0.592, 1.042, 21.462], [7.58, 9.828, 18.064], [9.549, 10.213, 19.752], [7.592, 6.302, 21.466], [4.513, 0.495, 12.28], [2.039, 10.357, 15.622], [9.343, 3.451, 23.474], [5.841, 6.261, 23.419], [2.348, 10.626, 19.838], [7.593, 2.305, 23.044], [7.074, 6.83, 16.222], [7.592, 9.023, 21.66], [2.342, 1.006, 23.413], [4.092, 2.301, 23.045], [7.639, 6.187, 19.342], [4.117, 8.048, 18.175], [6.538, 7.398, 18.164], [1.79, 6.984, 10.916], [9.045, 7.599, 16.439], [8.784, 0.333, 13.628], [2.942, 2.079, 12.728], [1.534, 5.755, 12.548], [3.222, 8.781, 15.43], [3.333, 5.647, 17.271], [9.775, 3.236, 12.288], [8.18, 2.845, 13.826], [4.989, 9.833, 14.157], [1.271, 6.309, 14.774], [4.053, 6.267, 19.286], [3.455, 6.589, 15.396], [6.332, 0.913, 14.574], [6.728, 4.43, 14.206], [9.41, 3.835, 18.032], [1.718, 3.826, 11.404], [3.545, 2.906, 18.748], [9.998, 3.896, 15.866], [5.572, 5.767, 15.436]]}, "run_times": ["melt and quench of 2 cells with the learned potential PET-MAD, 64 runs (164 atoms): 2,031 to 5,452 s each on 4 vCPUs (AMD EPYC, Intel Xeon).", "r²SCAN relaxation in VASP, 128 runs (164 atoms): 2,058 to 8,592 s each on 16 vCPUs (AMD EPYC, Intel Xeon).", "HSE06 single point in VASP, 4 runs (164 atoms): 1,301 to 2,022 s each on 16 vCPUs (AMD EPYC, Intel Xeon)."]}